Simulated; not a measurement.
{"formula": "Ba2MgAs2", "space_group": "Cmc2_1", "property": "spin–orbit splittings at the band edges", "method": {"name": "r²SCAN with spin–orbit coupling", "program": "dft", "known_error": "In our tests on 11 semiconductors with no atom heavier than tellurium, r²SCAN's split-off energies were typically 5% under the measured ones (in Carrier and Wei, arXiv:cond-mat/0403409), while its gaps are usually too narrow, and its spin splittings have had only one test against measurement (Sakano et al., arXiv:1205.3005)."}, "notes": ["The bands, and so the gap, were made self-consistent with spin–orbit coupling, with no atom moved.", "Coordinates of k are in the reciprocal axes of the conventional cell.", "The remaining notes are on the crystal's structure and ground state.", "The gap in r²SCAN+rVV10 is typically 20 to 30% too narrow, by our tests."], "structure": {"cell": {"a": 4.58, "b": 17.3, "c": 8.138}, "sites": [["Ba", "4a", 0, 0.0422, 0], ["Ba", "4a", 0, 0.2037, 0.3275], ["Mg", "4a", 0, 0.4072, 0.1411], ["As", "4a", 0, 0.168, 0.7135], ["As", "4a", 0, 0.4437, 0.8031]], "relaxed_in": "r²SCAN+rVV10", "starting_structure": "a calculated one from the Open Quantum Materials Database"}, "values": {"r²SCAN_gap_without_the_coupling_eV": 1.2, "r²SCAN_gap_with_the_coupling_eV": 1.16, "valence_top_at": "Γ", "conduction_bottom_at": "zone-boundary point k = (0, 1, 0)", "valence_split_off_energy_eV": 0.18, "valence_spin_splitting_meV": 0, "valence_spin_splitting_coefficient_α_eV_Å": 0.23, "conduction_spin_splitting_meV": 0, "conduction_spin_splitting_coefficient_α_eV_Å": 0.06}, "ground_state": {"method": "r²SCAN+rVV10", "program": "dft", "energy_above_hull_meV_per_atom": 0, "magnetic_order": "none"}, "notes_on_the_results": {"notes": ["Without the coupling, the valence edge at Γ has three levels within 233 meV. With it, the second pair of levels there lies 180 meV lower than the first, and the third 331 meV lower. That fits one threefold level which the crystal field has split, with a split-off energy of 183 meV, though the levels' orbitals weren't examined.", "Without the coupling, the conduction edge isn't a threefold level that lies clear of the other bands, so it gets no split-off energy.", "Spins at the valence edge: the band's two branches lie within 1 meV of each other. Near Γ they part by 2αk, with a linear coefficient α of 0.23 eV Å along [1 0 0] and next to nothing across it. The spins keep mostly to one axis, along [0 1 0]. Their component along it makes up 98% of their squared length, with each direction of k weighted by its splitting squared. Rashba's pattern makes up 37% of the spins' squared length, with the same weights.", "Spins at the conduction edge: the band's two branches lie within 1 meV of each other. Near the zone-boundary point k = (0, 1, 0) they part by 2αk, with a linear coefficient α of 0.06 eV Å along [1 0 0], under 0.05 along [0 1 0], and next to nothing at right angles to both. The spins circle round the point at right angles to k, in Rashba's pattern. Their component along any one axis makes up at most 80% of their squared length, with each direction of k weighted by its splitting squared. Rashba's pattern makes up 90% of the spins' squared length, with the same weights."]}, "run_times": {"this_property": ["r²SCAN single point, 2 runs (10 atoms): 12 s (36 k-points) and 25 s (144 k-points) on 4 vCPUs (AMD EPYC).", "r²SCAN single point with band energies, 2 runs (10 atoms, 36 k-points): 18 s (bands at 17 k-points) and 36 s (bands at 62 k-points) on 4 vCPUs (AMD EPYC).", "r²SCAN+SOC single point with band energies (10 atoms, 36 k-points, with a search for the band edges over many further k-points): 55 s on 16 vCPUs (AMD EPYC).", "Together these used 21 vCPU-minutes."]}}